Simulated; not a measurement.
{"formula": "C10H8N14Zn", "space_group": "P-1", "property": "band gap", "method": {"name": "HSE06, without phonons or spin–orbit coupling, but for the values that name the coupling", "program": "dft", "known_error": "In our tests on 150 semiconductors to which it gave 1 to 4 eV, HSE06 missed the measured gap by 0.3 eV on average, and was up to about 1 eV too narrow in ionic ones."}, "notes": ["HSE06's band edges were sought on its k-mesh, at points where the ground state's bands lie at or near their edges, and where its own levels pointed to a narrower gap. So a place that symmetry doesn't fix is usually taken from those bands, and is only rough.", "Coordinates of k are in the reciprocal axes of the conventional cell.", "The remaining notes are on the crystal's structure and ground state.", "r²SCAN makes azides too stable beside N₂. So an azide can seem stable though the real one would release energy by giving off N₂."], "structure": {"cell": {"a": 8.083, "b": 8.125, "c": 11.707, "alpha": 109.82, "beta": 90.24, "gamma": 99.67}, "sites": [["Zn", "2i", 0.2007, 0.0178, 0.4808], ["C", "2i", 0.1561, 0.0573, 0.1217], ["C", "2i", 0.1666, 0.0018, 0.2202], ["C", "2i", 0.1698, 0.2388, 0.1427], ["C", "2i", 0.1951, 0.3576, 0.2627], ["C", "2i", 0.2036, 0.2883, 0.3549], ["C", "2i", 0.2583, 0.7466, 0.5963], ["C", "2i", 0.2909, 0.0285, 0.7372], ["C", "2i", 0.3177, 0.6792, 0.6787], ["C", "2i", 0.3505, 0.9744, 0.8268], ["C", "2i", 0.3649, 0.7966, 0.797], ["N", "2i", 0.026, 0.1765, 0.5803], ["N", "2i", 0.0559, 0.2924, 0.6773], ["N", "2i", 0.0852, 0.4051, 0.7705], ["N", "2i", 0.1599, 0.2882, 0.0397], ["N", "2i", 0.1734, 0.4476, 0.0534], ["N", "2i", 0.1847, 0.5855, 0.0492], ["N", "2i", 0.1892, 0.1143, 0.3354], ["N", "2i", 0.2465, 0.918, 0.6231], ["N", "2i", 0.3466, 0.8274, 0.3639], ["N", "2i", 0.4089, 0.2387, 0.5658], ["N", "2i", 0.4279, 0.7479, 0.8901], ["N", "2i", 0.4419, 0.5919, 0.8681], ["N", "2i", 0.464, 0.4561, 0.8632], ["N", "2i", 0.469, 0.7959, 0.3998], ["H", "2i", 0.1386, 0.9615, 0.0302], ["H", "2i", 0.1586, 0.8623, 0.2069], ["H", "2i", 0.208, 0.5, 0.2833], ["H", "2i", 0.2235, 0.3741, 0.4494], ["H", "2i", 0.2189, 0.662, 0.5034], ["H", "2i", 0.2805, 0.1662, 0.7567], ["H", "2i", 0.3288, 0.5402, 0.6515], ["H", "2i", 0.388, 0.0683, 0.9174]], "relaxed_in": "r²SCAN+rVV10", "starting_structure": "a measured one from the Crystallography Open Database"}, "values": {"band_gap_eV": 3.7, "gap_type": "indirect, but nearly direct", "valence_top_at": "Γ", "conduction_bottom_at": "near k = (0.4, 0.2, 0.07)", "least_direct_gap_eV": 3.73, "least_direct_gap_at": "Γ", "band_gap_with_spin_orbit_eV": 3.7}, "ground_state": {"method": "r²SCAN+rVV10", "program": "dft", "energy_above_hull_meV_per_atom": 377, "band_gap_eV": 2.75, "magnetic_order": "none"}, "notes_on_the_results": {"notes": ["Spin–orbit coupling doesn't change the gap in r²SCAN on this structure, and so is taken not to change HSE06's."]}, "run_times": {"this_property": ["HSE06 single point with band energies (66 atoms, 12 k-points, bands at 7 k-points): 40 s on 32 vCPUs (AMD EPYC).", "r²SCAN single point, 2 runs (66 atoms): 11 s (18 k-points) and 25 s (72 k-points) on 16 vCPUs (AMD EPYC).", "r²SCAN single point with band energies, 2 runs (66 atoms, 18 k-points): 15 s (bands at 22 k-points) and 49 s (bands at 95 k-points) on 16 vCPUs (AMD EPYC).", "r²SCAN+SOC single point with band energies (66 atoms, 18 k-points, with a search for the band edges over many further k-points): 37 s on 16 vCPUs (AMD EPYC).", "Together these used 58 vCPU-minutes.", "Of these, the runs added for a study of the band edges with spin–orbit coupling (methods run: r²SCAN, r²SCAN+SOC) used 37 vCPU-minutes.", "A calculation may also rest on runs that weren't added for it."]}}